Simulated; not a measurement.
{"formula": "SrRuF6", "space_group": "C2", "property": "Mössbauer parameters", "of": {"nucleus": "99Ru"}, "method": {"name": "r²SCAN", "program": "our DFT code", "known_error": "In our tests its isomer shifts missed 11 measured ones by 0.06 mm/s on average, of a range of 1.9."}, "notes": ["The parameters are for atoms at rest. Velocities are for the γ ray of 89.4 keV. The coupling is eQVzz, for the excited level's tabulated quadrupole moment Q of +231 mb (Stone, IAEA, INDC(NDS)-0833, 2021).", "The hyperfine field rests on the calculated magnetic order, leaves out its orbital and dipolar parts, which can be as large, and isn't given as a value. In our tests on two oxides, with parallel spins, it was 0.9 and 2.9 times the measured one.", "The isomer shift is against Ru metal, from the density at the nucleus by a straight line that is fitted to the measured shifts of 11 sites. Four of those are complex ions, which we calculated in salts of our own choice. We haven't compared this nucleus's calculated couplings with measured ones.", "The gradients are those of the magnetic state, whose order, uneven filling of the orbitals or slight distortion can give a site a gradient or an asymmetry that the structure's symmetry forbids.", "The gradient at Ru depends on how its open d shell is filled, which spin–orbit coupling, left out here, can change. In our tests on four salts of Fe with nearly degenerate d orbitals, the splittings were mostly 1.6 to 3 times too large.", "The remaining notes are on the crystal's structure and ground state.", "r²SCAN can choose the wrong magnetic order, or give one to a crystal that really has none."], "caution": "The crystal's structure or ground state is in some doubt; see the notes after the results.", "structure": {"cell": {"a": 11.411, "b": 8.529, "c": 5.687, "beta": 115.77}, "sites": [["Sr", "2a", 0, 0, 0], ["Sr", "2b", 0, 0.3861, 0.5], ["Ru", "4c", 0.2483, 0.2873, 0.2867], ["F", "4c", 0.1223, 0.2454, 0.9233], ["F", "4c", 0.1316, 0.1698, 0.3954], ["F", "4c", 0.1368, 0.8258, 0.3529], ["F", "4c", 0.1416, 0.4585, 0.2753], ["F", "4c", 0.1458, 0.9115, 0.8261], ["F", "4c", 0.1536, 0.6078, 0.7143]], "relaxed_in": "r²SCAN", "starting_structure": "a calculated one from the Alexandria database"}, "values": {"sites": {"Ru": {"isomer_shift_mm_per_s": -0.33, "quadrupole_coupling_mm_per_s": 1.66, "Vzz_1e21_V_per_m2": 21.4, "asymmetry": 0.39, "Vzz_axis": "at 16° to its shortest bond (to F)", "contact_hyperfine_field_T": null}}}, "ground_state": {"method": "r²SCAN", "program": "our DFT code", "energy_above_hull_meV_per_atom": 0, "magnetic_order": "antiferromagnetic", "kind_of_order_is_decided_in_this_method": false}, "repeats": [{"of": "a Mössbauer calculation", "report": ["Where the record gives no value, any figure that this repeat has for it isn't a value either.", "Mössbauer parameters of ⁹⁹Ru, by VASP in r²SCAN, for the crystal at rest. Every atom is held where it was in our DFT code's calculation of the quadrupole splitting.", "Ru: quadrupole coupling eQVzz +1.38 mm/s, from Vzz = +17.9 at 17° to its shortest bond (to F) and η = 0.41.", "Vzz is in 10²¹ V/m², and the coupling is for Q = +231 mb, which is the excited level's.", "By ABINIT in r²SCAN, with every atom held where it was in our DFT code's calculation, the isomer shift of ⁹⁹Ru is −0.32 mm/s at Ru. ABINIT freezes the core electrons, so it has a straight-line calibration of its own, which misses 11 measured sites by 0.06 mm/s on average.", "ABINIT's shift is for our DFT code's structure, and comes from a line of its own, fitted to nearly the same measured crystals. The number of sites follows from the structure, which the repeat holds, so it isn't checked."]}], "notes_on_the_results": {"notes": ["At Ru the calculation gives a contact hyperfine field of size 42.5 T.", "By Löwdin's projections, Ru's d orbitals hold 5.85 electrons, and dxy + dx²−y² − (dxz + dyz)/2 − dz² is +0.70, with z along the axis of Vzz. These counts move charge from anions to cations, so they compare only between sites with like neighbours, and to about 0.03 electron. A positive imbalance makes Vzz more positive, but uneven p orbitals, which aren't counted, often outweigh it.", "The remaining notes are on the crystal's structure and ground state.", "The crystal's relaxation began in space group P312 with 8 atoms in the primitive cell, and didn't keep that symmetry.", "The magnetic order is undecided, since the lowest states are too close to rank with confidence.", "The gap depends on the order: in r²SCAN and on the same k-points, another state, with a net moment of 2.0 μB per formula unit, has a gap that is 0.06 eV narrower.", "Without a U, the gap in r²SCAN of a compound with moments on an open d shell can be several times too narrow.", "The ground state leaves out spin–orbit coupling, which is strong on Ru, and can change or remove the moments, and with them the order and any gap."]}, "run_times": {"this_property": ["Our DFT code, r²SCAN single point with electric field gradients (32 atoms, 96 k-points, spin-polarised): 93 s on 16 vCPUs (AMD EPYC).", "Our DFT code, r²SCAN single point (32 atoms, 96 k-points, spin-polarised): 97 s on 16 vCPUs (AMD EPYC).", "Together these used 51 vCPU-minutes."]}}